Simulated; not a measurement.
{"title": "HF breaking the last Si–Si back bond of (*Si)SiH(OH)₂, with H₂O as the proton's relay, on Si(111), with one H on each top Si atom", "sort": "cleavage of the last back bond", "process": "chemical etching, by neutral molecules or atoms in a vacuum, with no ions, light or solvent", "equation": "(*Si)SiH(OH)₂ + HF(g) + H₂O(g) → *SiH + H₂O(g) + SiHF(OH)₂(g)", "notation": "A star marks an atom that is bound to the rest of the solid, a dot a dangling bond, and (g) one molecule or atom in the gas.", "surface": "Si(111), with one H on each top Si atom. In place of one H, a further Si atom with H, OH and OH was bound to the surface.", "molecules": ["HF, hydrogen fluoride", "H₂O, water"], "series": [{"series": "A molecule breaks one of a surface atom's bonds (the etchant: HF; the surface: Si(111), with one H on each top Si atom; the site: 1; the bond: to *Si (a back bond); the atom's end groups: H(OH)₂; the atom's bonds to the solid: 1; the added atom: Si)", "what_changes": "the proton's relay", "here": "H₂O"}, {"series": "A molecule breaks one of a surface atom's bonds (the etchant: HF; the proton's relay: H₂O; the surface: Si(111), with one H on each top Si atom; the site: 1; the bond: to *Si (a back bond); the atom's bonds to the solid: 1; the added atom: Si)", "what_changes": "the atom's end groups", "here": "H(OH)₂"}], "method": {"slab": "The slab was cut from the bulk crystal, with 3 bilayers and an H-capped back. The lowest bilayer and its H are held. For this record DFT relaxed all but the 27 held atoms of the slab's 77 (Si₅₅H₂₀O₂), in a periodic cell of 11.53 by 11.53 Å at 120° (1.15 nm²) that is 27.5 Å high.", "dft": "Plane-wave PAW DFT, with a cutoff of 570 eV (around which the plane waves fade out), a 2×2 mesh of k-points shifted from Γ by 0.5 and 0.5 of a step, Gaussian smearing of 0.01 eV and a dipole correction. Each gas is one molecule in a box, at the same cutoff. Structures were converged on r²SCAN+rVV10's own forces, to 0.03 eV/Å unless a doubt says otherwise, by our optimiser, in which a learned potential only chooses the next point. Each energy is then a single point with a search for lower electronic states, magnetic ones included. The values in HSE06-D3(BJ), rev-vdW-DF2, RPBE and ωB97M-V are such single points on r²SCAN+rVV10's structures, and not those methods' own minima or saddles. RPBE has no dispersion term, so can put a state that dispersion binds, as it does a large adsorbed molecule, far too high.", "search": "Paths were searched with the potential PET-MAD (PET-MAD-S 1.6, learned from r²SCAN without spin), with D3(BJ) added. From 1 choice of reacting atoms it relaxed 183 poses with the bonds half made, tried to climb from 19 of them to saddles, and drove the bonds from 16 other starts, and found 24 paths, repeats included. 5 of the lowest paths were then tried in DFT. Each saddle has a negative curvature in DFT, and was followed down on both sides. A lower path, or another reaction altogether, may exist. Any barrier between the gas and the path's start wasn't searched for in DFT. Beside those counts, a second search from 33 new starts, with another learned potential, offered DFT two further paths. The lowest product was also sought by a second search, from new starts. Adsorbed forms were then sought again, by 236 relaxations on PET-MAD, this time also keeping those in which a proton passes to a base. DFT relaxed none of the new forms. ", "clusters": "A value “on a cluster” is the slab's in ωB97M-V, plus the named method's less ωB97M-V's on H15FO3Si5, which is cut from each structure around the reacting atoms, with H on its 9 cut bonds. A gas is its own cluster. Those runs are the DFT code's, all-electron and scalar-relativistic, with the functionals in x2c-TZVPPall with added diffuse functions, and with no counterpoise correction. CCSD(T) is on restricted Hartree–Fock orbitals, with a frozen core and frozen natural orbitals, in x2c-TZVPPall, and MP2 adds the step to x2c-QZVPPall with diffuse functions, without extrapolating. Whatever the cluster leaves out, such as most of a molecule's binding by dispersion, stays the hybrid's. As a test of the cut, the change from r²SCAN+rVV10 to ωB97M-V in the barrier differs by 0.04 eV between cluster and slab, or 4% of that value.", "zero_point_terms": "They are harmonic, from the vibrations of 15 atoms at and around the reacting bonds, with all the others held.", "warnings": "The optimiser's points go through the program's interface for dynamics, which can warn of a trajectory's energy whenever the search jumps to an unrelated structure. A real change of electronic state at a given structure shows against its single point, and is then listed as a doubt."}, "known_errors": ["Where 17 saddles from the same search were set against experiments, mostly for small molecules on silicon and metals, r²SCAN+rVV10's energy from the gas was off by 0.38 eV on average (70% of their mean size), and too low in 16. Against seven measured activation energies of eliminations from silanes, halodisilanes and germanes in the gas, r²SCAN+rVV10 with zero-point terms was off by 0.18 eV on average (8%), and missed our mark on the changes between like reactions (0.28 eV off, or about 100% of their mean size). On those molecules ωB97M-V (7%) and CCSD(T) (5%) met our marks. The highest step of one atom's removal didn't predict the measured activation energies of eight whole etches of Si and SiO₂, and missed our mark. Three of those, all by halogens or their atoms, had a stage for which no path to a stable product was found, and the other five were off by 0.8 eV on average (about 80%).", "In a random 44 steps with a whole barrier, a harder search from another seed moved that by a mean 0.04 eV (3%), and lowered no highest saddle by over 0.05 eV, but in two it found only a barrier 0.3 or 0.5 eV (5 or 48%) higher. Of eight with a partial or stray path, it lowered one by 1.05 eV (75% of those barriers' mean). Of 11 with no barrier, it gave a saddle in one. ", "Energies are electronic ones, extrapolated to no smearing, with no zero-point, thermal or entropy terms and no spin–orbit coupling. They hold for this slab and coverage, and the slab's size wasn't varied for this case.", "A lower adsorbed form may still lie nearby. "], "doubts": ["Some of these results are doubtful; see the notes after them."], "reacting_bonds": {"mechanism_searched": "The reacting Si atom gains F, and the Si atom from which it parts gains H. The proton goes by way of H₂O, which takes it and gives up one of its own.", "site_and_mechanism": "by a relay", "bonds_to_form": ["Si72–F78", "O80–H79", "Si46–H81"], "bonds_to_break": ["F78–H79", "O80–H81", "Si72–Si46"]}, "outcome": "Two saddles were found on the path. On the way other bonds change, and later change back (in intermediate 1, O76–H81 formed). A proton is held on the way by the surface's own O, so the surface helps this path as a base or a relay would. The relay gives its proton to the OH on the reacting atom itself, which delivers one as the bond parts. On this path that group first turns over, only so that it delivers the same H. The rise to intermediate 2 is the Si's pseudorotation. From intermediate 1 that group can far more easily leave as water, which swaps OH for F and leaves Si–Si whole. ", "values": [{"quantity": "barrier"}, {"quantity": "saddle's energy from the gas"}, {"quantity": "reverse barrier"}, {"quantity": "adsorption energy", "definition": "The energy of the path's start less that of the reactants apart. It's negative where the gas binds, before it reacts. Only places near the reacting sites were searched.", "eV": {"r²SCAN+rVV10": -1.13, "CCSD(T) on a cluster": -0.94, "HSE06-D3(BJ)": -1.03, "rev-vdW-DF2": -1.04, "RPBE": -0.57, "ωB97M-V": -0.97}, "agreement": "The slab's 4 methods with dispersion agree on the sign, and span 0.16 eV, or 14% of r²SCAN+rVV10's value. RPBE, without dispersion, has the same sign as r²SCAN+rVV10.", "zero_point_term_to_add_eV": {"r²SCAN+rVV10": 0.2}}, {"quantity": "reaction energy", "definition": "The energy of the products apart less that of the reactants apart. It's negative where the step releases energy. The surface after was relaxed from this path's end, and may not be in its lowest form.", "eV": {"r²SCAN+rVV10": -1.42, "CCSD(T) on a cluster": -1.39, "HSE06-D3(BJ)": -1.12, "rev-vdW-DF2": -1.27, "RPBE": -1.53, "ωB97M-V": -1.4}, "agreement": "The slab's 4 methods with dispersion agree on the sign, and span 0.30 eV, or 21% of r²SCAN+rVV10's value. RPBE, without dispersion, has the same sign as r²SCAN+rVV10.", "zero_point_term_to_add_eV": {"r²SCAN+rVV10": 0.01}}, {"quantity": "reaction energy before anything leaves", "definition": "The energy of the path's end less that of the reactants apart. In r²SCAN+rVV10 the path's end lies 0.03 eV above the lowest adsorbed product found.", "eV": {"r²SCAN+rVV10": -2.07, "CCSD(T) on a cluster": -2.02, "HSE06-D3(BJ)": -1.84, "rev-vdW-DF2": -1.89, "RPBE": -1.56, "ωB97M-V": -2.06}, "agreement": "The slab's 4 methods with dispersion agree on the sign, and span 0.23 eV, or 11% of r²SCAN+rVV10's value. RPBE, without dispersion, has the same sign as r²SCAN+rVV10.", "zero_point_term_to_add_eV": {"r²SCAN+rVV10": 0.11}}, {"quantity": "desorption energy of what leaves", "definition": "The energy of the products apart less that of the path's end. It includes the surface's relaxation afterwards, and no barrier to it was searched for. In r²SCAN+rVV10 the path's end lies 0.03 eV above the lowest adsorbed product found.", "eV": {"r²SCAN+rVV10": 0.66, "CCSD(T) on a cluster": 0.63, "HSE06-D3(BJ)": 0.72, "rev-vdW-DF2": 0.62, "RPBE": 0.02, "ωB97M-V": 0.66}, "agreement": "The slab's 4 methods with dispersion agree on the sign, and span 0.10 eV, or 15% of r²SCAN+rVV10's value.", "zero_point_term_to_add_eV": {"r²SCAN+rVV10": -0.1}}, {"quantity": "reaction energy to the lowest adsorbed product found", "definition": "The energy of a lower form of the path's end less that of the reactants apart. DFT had met it in this case's searches, and relaxed it again, but no path to it is given. The atoms that are to leave lie up to 4.6 Å from their places at the path's end, and the others up to 0.1 Å. No bond's length differs by over 15%.", "eV": {"r²SCAN+rVV10": -2.1, "HSE06-D3(BJ)": -1.85, "rev-vdW-DF2": -1.9, "RPBE": -1.55, "ωB97M-V": -2.07}, "agreement": "The slab's 4 methods with dispersion agree on the sign, and span 0.25 eV, or 12% of r²SCAN+rVV10's value. RPBE, without dispersion, has the same sign as r²SCAN+rVV10.", "zero_point_term_to_add_eV": {"r²SCAN+rVV10": 0.12}}, {"quantity": "desorption energy from the lowest adsorbed product found", "definition": "The energy of the products apart less that of this adsorbed product. It includes the surface's relaxation afterwards, and no barrier to it was searched for. It ends at the path's own surface after the step.", "eV": {"r²SCAN+rVV10": 0.69, "HSE06-D3(BJ)": 0.72, "rev-vdW-DF2": 0.64, "RPBE": 0.02, "ωB97M-V": 0.67}, "agreement": "The slab's 4 methods with dispersion agree on the sign, and span 0.08 eV, or 12% of r²SCAN+rVV10's value.", "zero_point_term_to_add_eV": {"r²SCAN+rVV10": -0.11}}], "notes": ["Where two minima follow each other on the path, the saddle between them wasn't located. They can differ in conformation or in bonding.", "No saddle was located between intermediate 1 and intermediate 2. But a chain of 28 DFT points joins them, in steps of at most 0.45 Å for an atom and 0.15 Å for a bond, and in r²SCAN+rVV10 its top lies at -0.18 eV, against -0.14 eV for saddle 2.", "A separate search over sites and conformers found no product of this equation alone that lies more than 0.05 eV below this path's.", "HSE06-D3(BJ)'s values are less sure, since the program warned of saddle 2 (dispersion reference change)."], "states": {"about": "All of these are r²SCAN+rVV10's, unless a key names another method. An atom's number is its place in the cell, and a bonded neighbour is any atom within about 1.3 times the sum of the covalent radii, which at a saddle can be a mere contact. Energies count from the surface before the step, with any arriving gas far away. An imaginary wavenumber is from DFT's curvature along a direction that the optimiser's model gave, so its size is a lower limit. Stiff vibrations are the harmonic ones above 1300 cm⁻¹, of the atoms around the reacting bonds alone. Bader's charges are left out where their basins were doubtful, and on a slab with covalent bonds between like atoms, where their signs can mislead. Löwdin's are on another scale, and are too positive by the electrons that their orbitals miss, as their mean shows. A slab's gap and edges are those of the whole thin slab at its k-points, surface states and underside included, so they aren't the material's own. Those points omit Γ, so they can overstate even the slab's gap, and serve only to compare states. Where a molecule has no bound empty level, its LUMO is a state of its box. The dipole is the whole cell's, and is positive where its positive end is on top.", "in_order": [{"state": "the surface before the step", "is": "a minimum", "lengths_Å": {"Si72–Si46": 2.34}, "stiff_vibrations_per_cm": [2206, 3782, 3850], "bonded_neighbours_Å": {"Si46": "Si72 2.34, Si43 2.35, Si45 2.35, Si37 2.35", "Si72": "H73 1.48, O76 1.64, O74 1.65, Si46 2.34"}, "loewdin_charges_e": {"Si46": -0.05, "Si72": 1.21, "mean of all atoms": 0.04}, "gap_eV": {"r²SCAN+rVV10": 1.42, "HSE06-D3(BJ)": 1.85}, "band_edges_from_the_vacuum_eV": {"r²SCAN+rVV10": {"highest_filled": -4.87, "lowest_empty": -3.45}, "HSE06-D3(BJ)": {"highest_filled": -5.12, "lowest_empty": -3.27}}, "dipole_e_Å": 0.11}, {"state": "the first arriving gas", "is": "a molecule of HF", "lengths_Å": {"F78–H79": 0.92}, "stiff_vibrations_per_cm": [4095], "bonded_neighbours_Å": {"F78": "H79 0.92", "H79": "F78 0.92"}, "loewdin_charges_e": {"F78": -0.46, "H79": 0.53, "mean of all atoms": 0.04}, "homo_lumo_gap_eV": {"r²SCAN+rVV10": 9.73, "HSE06-D3(BJ)": 10.74}}, {"state": "the second arriving gas", "is": "a molecule of H₂O", "lengths_Å": {"O80–H81": 0.96}, "stiff_vibrations_per_cm": [1643, 3811, 3912], "bonded_neighbours_Å": {"O80": "H81 0.96, H82 0.96", "H81": "O80 0.96"}, "loewdin_charges_e": {"O80": -0.73, "H81": 0.43, "mean of all atoms": 0.04}, "homo_lumo_gap_eV": {"r²SCAN+rVV10": 7.22, "HSE06-D3(BJ)": 7.97}}, {"state": "the path's start", "is": "a minimum", "energy_eV": -1.13, "lengths_Å": {"Si72–F78": 3.72, "O80–H79": 1.49, "Si46–H81": 4.65, "F78–H79": 0.98, "O80–H81": 0.98, "Si72–Si46": 2.36}, "stiff_vibrations_per_cm": [1664, 2211, 2841, 3444, 3552, 3717, 3855], "bonded_neighbours_Å": {"Si46": "Si45 2.35, Si37 2.35, Si43 2.35, Si72 2.36", "Si72": "H73 1.48, O74 1.62, O76 1.67, Si46 2.36", "F78": "H79 0.98", "H79": "F78 0.98", "O80": "H82 0.96, H81 0.98", "H81": "O80 0.98"}, "loewdin_charges_e": {"Si46": -0.07, "Si72": 1.23, "F78": -0.49, "H79": 0.45, "O80": -0.66, "H81": 0.41, "mean of all atoms": 0.04}, "gap_eV": {"r²SCAN+rVV10": 1.42, "HSE06-D3(BJ)": 1.85}, "dipole_e_Å": -0.2}, {"state": "saddle 1", "is": "a saddle", "energy_eV": -0.57, "lengths_Å": {"Si72–F78": 1.94, "O80–H79": 1.09, "Si46–H81": 4.13, "F78–H79": 1.29, "O80–H81": 1.05, "Si72–Si46": 2.37}, "angles_deg": {"H79–F78–Si72": 116, "Si46–Si72–F78": 88, "F78–H79–O80": 157, "H81–O80–H79": 90, "O80–H81–Si46": 104, "Si72–Si46–H81": 40}, "imaginary_wavenumber_per_cm": 298, "bonded_neighbours_Å": {"Si46": "Si45 2.34, Si37 2.35, Si43 2.35, Si72 2.37", "Si72": "H73 1.51, O74 1.65, O76 1.73, F78 1.94, Si46 2.37", "F78": "Si72 1.94", "H79": "O80 1.09", "O80": "H82 0.97, H81 1.05, H79 1.09", "H81": "O80 1.05"}, "loewdin_charges_e": {"Si46": -0.05, "Si72": 1.25, "F78": -0.52, "H79": 0.42, "O80": -0.56, "H81": 0.41, "mean of all atoms": 0.04}, "gap_eV": {"r²SCAN+rVV10": 1.42, "HSE06-D3(BJ)": 1.85}, "dipole_e_Å": 0.12}, {"state": "intermediate 1", "is": "a minimum", "energy_eV": -0.82, "lengths_Å": {"Si72–F78": 1.7, "O80–H79": 0.97, "Si46–H81": 4.0, "F78–H79": 2.03, "O80–H81": 1.53, "Si72–Si46": 2.37}, "other_bonds_since_the_reactants": "O76–H81 formed"}, {"state": "intermediate 2", "is": "a minimum", "energy_eV": -0.19, "lengths_Å": {"Si72–F78": 1.63, "O80–H79": 0.97, "Si46–H81": 2.7, "F78–H79": 2.59, "O80–H81": 2.97, "Si72–Si46": 2.6}, "other_bonds_since_the_reactants": "O76–H81 formed"}, {"state": "saddle 2", "is": "a saddle", "energy_eV": -0.14, "lengths_Å": {"Si72–F78": 1.6, "O80–H79": 0.98, "Si46–H81": 2.42, "F78–H79": 3.07, "O80–H81": 2.91, "Si72–Si46": 2.95}, "angles_deg": {"H79–F78–Si72": 97, "Si46–Si72–F78": 81, "F78–H79–O80": 98, "H81–O80–H79": 93, "O80–H81–Si46": 118, "Si72–Si46–H81": 48}, "imaginary_wavenumber_per_cm": 100, "stiff_vibrations_per_cm": [1593, 1655, 2151, 2298, 3288, 3489, 3786, 3869], "bonded_neighbours_Å": {"Si46": "Si37 2.35, Si45 2.36, Si43 2.37", "Si72": "H73 1.46, F78 1.60, O74 1.64, O76 1.77", "F78": "Si72 1.60", "H79": "O80 0.98", "O80": "H82 0.97, H79 0.98", "H81": "O76 0.99"}, "loewdin_charges_e": {"Si46": -0.26, "Si72": 1.53, "F78": -0.48, "H79": 0.42, "O80": -0.63, "H81": 0.41, "mean of all atoms": 0.04}, "gap_eV": {"r²SCAN+rVV10": 1.41, "HSE06-D3(BJ)": 1.83}, "dipole_e_Å": 0.37, "other_bonds_since_the_reactants": "O76–H81 formed"}, {"state": "the path's end", "is": "a minimum", "energy_eV": -2.07, "lengths_Å": {"Si72–F78": 1.6, "O80–H79": 0.96, "Si46–H81": 1.49, "F78–H79": 3.69, "O80–H81": 2.89, "Si72–Si46": 4.16}, "stiff_vibrations_per_cm": [1636, 2181, 2291, 3474, 3747, 3829, 3879], "bonded_neighbours_Å": {"Si46": "H81 1.49, Si43 2.34, Si45 2.35, Si37 2.35", "Si72": "H73 1.47, F78 1.60, O76 1.61, O74 1.62", "F78": "Si72 1.60", "H79": "O80 0.96", "O80": "H82 0.96, H79 0.96", "H81": "Si46 1.49"}, "loewdin_charges_e": {"Si46": 0.16, "Si72": 1.68, "F78": -0.51, "H79": 0.42, "O80": -0.68, "H81": -0.06, "mean of all atoms": 0.04}, "gap_eV": {"r²SCAN+rVV10": 1.42, "HSE06-D3(BJ)": 1.85}, "dipole_e_Å": -0.23}, {"state": "the surface after the step", "is": "a minimum", "lengths_Å": {"Si46–H81": 1.5}, "stiff_vibrations_per_cm": [2145], "bonded_neighbours_Å": {"Si46": "H81 1.50, Si45 2.35, Si37 2.35, Si43 2.35", "H81": "Si46 1.50"}, "loewdin_charges_e": {"Si46": 0.15, "H81": -0.05, "mean of all atoms": 0.04}, "gap_eV": {"r²SCAN+rVV10": 1.42, "HSE06-D3(BJ)": 1.85}, "band_edges_from_the_vacuum_eV": {"r²SCAN+rVV10": {"highest_filled": -5.04, "lowest_empty": -3.62}, "HSE06-D3(BJ)": {"highest_filled": -5.27, "lowest_empty": -3.43}}, "dipole_e_Å": 0.0}, {"state": "the first leaving gas", "is": "a molecule of H₂O", "lengths_Å": {"O80–H79": 0.96}, "stiff_vibrations_per_cm": [1642, 3811, 3912], "bonded_neighbours_Å": {"H79": "O80 0.96", "O80": "H79 0.96, H82 0.96"}, "loewdin_charges_e": {"H79": 0.43, "O80": -0.73, "mean of all atoms": 0.04}, "homo_lumo_gap_eV": {"r²SCAN+rVV10": 7.22, "HSE06-D3(BJ)": 7.97}}, {"state": "the second leaving gas", "is": "a molecule of SiH₃O₂F", "lengths_Å": {"Si72–F78": 1.59}, "stiff_vibrations_per_cm": [2312, 3881, 3888], "bonded_neighbours_Å": {"Si72": "H73 1.47, F78 1.59, O74 1.62, O76 1.63", "F78": "Si72 1.59"}, "loewdin_charges_e": {"Si72": 1.71, "F78": -0.5, "mean of all atoms": 0.06}, "homo_lumo_gap_eV": {"r²SCAN+rVV10": 8.02, "HSE06-D3(BJ)": 8.62}}]}, "structures": {"about": "Positions in Å of the reacting groups and the atoms that hold them, with the vacuum along +z. The minima and saddles are r²SCAN+rVV10's. The slab is periodic in its plane, so two bonded atoms may be printed a cell apart.", "the path's start": "Si37 5.76 5.54 13.78; Si43 1.94 5.55 13.76; Si45 3.85 2.22 13.79; Si46 3.84 4.43 14.57; Si72 3.82 4.44 16.93; H73 4.21 5.77 17.44; O74 4.85 3.38 17.59; H75 4.66 2.43 17.55; O76 2.28 4.05 17.45; H77 1.54 4.37 16.92; F78 3.98 0.81 17.72; H79 3.15 1.07 18.19; O80 1.97 1.70 18.82; H81 1.94 2.59 18.39; H82 1.13 1.28 18.60", "saddle 1": "Si37 5.75 5.54 13.78; Si43 1.95 5.54 13.78; Si45 3.84 2.23 13.79; Si46 3.85 4.43 14.61; Si72 3.87 4.80 16.95; H73 4.10 6.29 16.83; O74 5.22 4.50 17.84; H75 5.36 3.57 18.03; O76 2.35 5.02 17.72; H77 2.11 5.95 17.79; F78 3.43 2.92 17.18; H79 2.22 2.67 17.56; O80 1.21 2.89 17.93; H81 1.43 3.92 17.92; H82 0.59 2.70 17.22", "saddle 2": "Si37 5.71 5.52 13.79; Si43 2.00 5.52 13.76; Si45 3.86 2.29 13.80; Si46 3.86 4.44 14.75; Si72 4.05 4.29 17.69; H73 5.03 5.36 17.46; O74 4.06 4.27 19.33; H75 3.70 3.51 19.79; O76 2.34 4.70 17.47; H77 1.70 3.87 17.65; F78 4.25 2.75 17.35; H79 1.28 2.01 17.16; O80 0.94 2.66 17.81; H81 2.26 4.91 16.51; H82 0.01 2.80 17.55", "the path's end": "Si37 5.77 5.55 13.79; Si43 1.92 5.55 13.75; Si45 3.86 2.22 13.78; Si46 3.83 4.44 14.53; Si72 5.52 4.55 18.33; H73 5.73 5.69 17.42; O74 6.70 4.63 19.44; H75 6.55 4.20 20.28; O76 4.08 4.50 19.04; H77 3.32 4.07 18.62; F78 5.71 3.24 17.43; H79 2.08 2.51 17.34; O80 1.92 3.28 17.90; H81 3.76 4.46 16.01; H82 1.30 3.82 17.40"}, "notes_on_the_results": {"doubts": ["Another proposed path, which might be lower, came to nothing in DFT. The path has a hump, at which no saddle was found."]}, "run_times": ["relaxations with the learned potential PET-MAD and D3(BJ) (77 atoms): 67 s on 8 vCPUs (AMD EPYC).", "r²SCAN+rVV10 relaxation, with the learned potential PET-MAD choosing the steps, 17 runs (72 to 82 atoms): 27 to 130 s each on 16 vCPUs (AMD EPYC, AMD EPYC 9755, Intel Xeon, Intel Xeon 6975P-C).", "r²SCAN+rVV10 single point, with a search for lower electronic states, 26 runs (72 to 82 atoms): 44 to 259 s each on 16 vCPUs (AMD EPYC, AMD EPYC 9755, Intel Xeon, Intel Xeon 6975P-C, Intel Xeon Platinum 8488C).", "search for the step's paths with the learned potential PET-MAD and D3(BJ) (82 atoms): 3,184 s on 16 vCPUs (Intel Xeon).", "starts for a second search with the learned potential PET-MAD and D3(BJ) (82 atoms): 144 s on 8 vCPUs (Intel Xeon).", "searches for saddles and their ends with a learned potential, and not DFT (82 atoms): 258 s on one shared H100.", "single points on a second search's paths with the learned potential PET-MAD and D3(BJ) (82 atoms): 134 s on 4 vCPUs (Intel Xeon).", "r²SCAN+rVV10 relaxation of a molecule in the DFT code, with the learned potential PET-MAD choosing the steps, 7 runs (2 to 7 atoms): 11 to 98 s each on 8 vCPUs (AMD EPYC, AMD EPYC 9755, Intel Xeon).", "r²SCAN+rVV10 single point of a molecule in the DFT code, with a search for lower electronic states, 7 runs (2 to 7 atoms): 12 to 63 s each on 8 vCPUs (AMD EPYC, AMD EPYC 9755, Intel Xeon).", "r²SCAN+rVV10 search for saddles and their ends in the DFT code, with the learned potential PET-MAD choosing the steps (82 atoms): 6,631 s on 16 vCPUs (AMD EPYC).", "search for the lowest product with the learned potential PET-MAD and D3(BJ), 2 runs (79 to 82 atoms): 102 to 124 s each on 16 vCPUs (AMD EPYC).", "first guesses at the step's saddles with the learned potential PET-MAD and D3(BJ) (79 atoms): 263 s on 16 vCPUs (AMD EPYC).", "relaxations with a learned potential, and not DFT (72 atoms): 17 s on one shared H100.", "checks of the proposed structures with the learned potential PET-MAD and D3(BJ) (79 atoms): 54 s on 8 vCPUs (Intel Xeon).", "rev-vdW-DF2 single point of a molecule in the DFT code, with a search for lower electronic states, 5 runs (2 to 7 atoms): 9 to 62 s each on 8 vCPUs (AMD EPYC, AMD EPYC 9755, Intel Xeon).", "RPBE single point of a molecule in the DFT code, with a search for lower electronic states, 5 runs (2 to 7 atoms): 6 to 37 s each on 8 vCPUs (AMD EPYC, AMD EPYC 9755, Intel Xeon).", "HSE06-D3(BJ) single point of a molecule in the DFT code, with a search for lower electronic states, 5 runs (2 to 7 atoms): 12 to 82 s each on 8 vCPUs (AMD EPYC, AMD EPYC 9755, Intel Xeon).", "ωB97M-V single point of a molecule in the DFT code, with a search for lower electronic states, 5 runs (2 to 7 atoms): 30 to 208 s each on 8 vCPUs (AMD EPYC, AMD EPYC 9755, Intel Xeon).", "rev-vdW-DF2 single point, with a search for lower electronic states, 2 runs (77 to 82 atoms): 82 to 88 s each on 16 vCPUs (Intel Xeon, Intel Xeon 6975P-C).", "RPBE single point, with a search for lower electronic states, 2 runs (77 to 82 atoms): 50 to 66 s each on 16 vCPUs (Intel Xeon 6975P-C, Intel Xeon Platinum 8488C).", "HSE06-D3(BJ) single point, with a search for lower electronic states (77 atoms): 244 s on 16 vCPUs (AMD EPYC).", "ωB97M-V single point, with a search for lower electronic states (77 atoms): 1,443 s on 16 vCPUs (AMD EPYC).", "rev-vdW-DF2 single points on 4 structures in the DFT code, with a search for lower electronic states (82 atoms): 300 s on 16 vCPUs (Intel Xeon).", "RPBE single points on 4 structures in the DFT code, with a search for lower electronic states (82 atoms): 186 s on 16 vCPUs (AMD EPYC).", "HSE06-D3(BJ) single points on 4 structures in the DFT code, with a search for lower electronic states (82 atoms): 3,026 s on 16 vCPUs (Intel Xeon).", "ωB97M-V single points on 4 structures in the DFT code, with a search for lower electronic states (82 atoms): 4,524 s on 16 vCPUs (AMD EPYC).", "r²SCAN+rVV10 force constants by finite differences in the DFT code, 11 runs (72 to 82 atoms): 431 to 1,878 s each on 16 vCPUs (AMD EPYC, AMD EPYC 9755, Intel Xeon).", "r²SCAN+rVV10 force constants by finite differences in the DFT code, 5 runs (2 to 7 atoms): 25 to 482 s each on 8 vCPUs (AMD EPYC, AMD EPYC 9755, Intel Xeon).", "search for adsorbed complexes with the learned potential PET-MAD and D3(BJ), 4 runs (82 atoms): 671 to 830 s each on 16 vCPUs (AMD EPYC, AMD EPYC 9755).", "r²SCAN+rVV10 search for a saddle and its ends in the DFT code, with the learned potential PET-MAD choosing the steps, 4 runs (82 atoms): 513 to 681 s each on 16 vCPUs (AMD EPYC 9755).", "r²SCAN+rVV10 chain of points between two minima in the DFT code, with the learned potential PET-MAD choosing the steps, 4 runs (82 atoms): 250 to 3,126 s each on 16 vCPUs (AMD EPYC 9755).", "rev-vdW-DF2 single points on 5 structures in the DFT code, with a search for lower electronic states (82 atoms): 420 s on 16 vCPUs (AMD EPYC 9755).", "RPBE single points on 5 structures in the DFT code, with a search for lower electronic states (82 atoms): 342 s on 16 vCPUs (AMD EPYC 9755).", "HSE06-D3(BJ) single points on 5 structures in the DFT code, with a search for lower electronic states (82 atoms): 72 s on one H100.", "ωB97M-V single points on 5 structures in the DFT code, with a search for lower electronic states (82 atoms): 253 s on one H100.", "HSE06-D3(BJ) single point, with a search for lower electronic states (82 atoms): 23 s on one H100.", "ωB97M-V single point, with a search for lower electronic states (82 atoms): 58 s on one H100.", "single points of a molecule or a capped cluster in HSE06-D3(BJ), ωB97M-V, r²SCAN+rVV10, in a triple-zeta basis, in the DFT code, 10 runs (2 to 24 atoms): 3 to 48 s each on 8 vCPUs (AMD EPYC, AMD EPYC 9755).", "CCSD(T) of a molecule or a capped cluster in a triple-zeta basis, with MP2 in a quadruple-zeta one, in the DFT code, 5 runs (19 to 24 atoms): 126 to 512 s each on 16 vCPUs (AMD EPYC 9755).", "CCSD(T) of a molecule or a capped cluster in a triple-zeta basis, with MP2 in a quadruple-zeta one, in the DFT code, 5 runs (2 to 14 atoms): 4 to 86 s each on 8 vCPUs (AMD EPYC, AMD EPYC 9755)."]}